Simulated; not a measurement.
{"material": "amorphous SiO₂/largely crystalline HfO₂ with an oxide layer of 75% In and 25% Ti", "family": "dipole layers between amorphous silica and largely crystalline hafnia", "design": {"dopant": "In", "codopant": "Ti", "share": 25}, "added_cations_1e14_per_cm2": {"In": 5.44, "Ti": 1.81}, "method": "Learned potentials made this structure. NEP89 quenched the two films, and PET-MAD relaxed them, and then, with every mass set to 25 u, melted the middle of the stack at 5000 K, held it at 3200 K for 4.5 ps, cooled it to 1400 K in 9 ps and then to 100 K, and relaxed it. r²SCAN at 500 eV (PAW, Γ point, dipole correction) then relaxed it for up to 12 steps, towards 0.12 eV/Å. Atoms tagged 0 stayed where the potentials put them, and those tagged 2 moved as one body. The undoped stacks' and crystalline oxides' values were calculated beforehand in the DFT code, with the same PAW files. A threshold shift is the vacuum step of a blank, which is the same stack with a layer of HfO₂, less this stack's.", "check_against_measurements": "This method missed its check: for six elements, differences between mean shifts were 0.32 V off, where 0.25 was allowed and predicting no change gives 0.44. That supports a large change's direction, and not its size. The other quantities are unchecked. No measured shift was compared for In. Measured with Ti alone, in other stacks: about +0.25 V for 1 nm of its oxide (Maeng et al., Applied Physics Letters 96, 082905, 2010).", "limits": "There is no silicon channel, gate metal or fixed charge, and the layer was put at the interface by hand. The potentials have no explicit long-range electrostatics. PET-MAD's energies favour large dipoles more than r²SCAN's do, so it probably exaggerates differences between layers. The slab's free faces can set its gap. The melt's height is fixed by an assumed volume for each oxide, which the added thickness mostly repeats.", "note": "This is one small glass. Its step scatters from glass to glass by 0.6 to 1.2 V, depending on the layer, so only the mean of many is a prediction. A state's shares are as the DFT code divides it among the atoms, and another division would give other shares.", "zero_of_the_shifts": "The blank only adds HfO₂ to HfO₂, which should shift nothing, yet its vacuum step lies 0.26 ± 0.05 V from that of the stack with no layer, for an unknown cause. So the zero of these shifts is unsure by about that much, and those from the blank were mostly more negative than the measured ones. This layer's mean shift is negative from the blank and positive from the stack with no layer, so the calculation doesn't show which way it moves a threshold.", "threshold_shift_of_all_cells_V": {"mean": -0.043, "standard_error": 0.065, "cells": 127, "mean_from_the_stack_with_no_layer": 0.22}, "r2SCAN": {"vacuum_step_hafnia_less_silica_eV": -0.434, "slab_gap_eV": 2.912, "highest_filled_state_shares": {"O": 0.95, "Si": 0.0, "Hf": 0.04, "In": 0.0, "Ti": 0.0}, "lowest_empty_state_shares": {"O": 0.49, "Si": 0.02, "Hf": 0.04, "In": 0.41, "Ti": 0.04}, "threshold_shift_V": -0.362, "largest_force_left_eV_per_angstrom": 0.104, "dopants": {"In": {"effective_coordination_number": 4.93, "oxygen_bond_angstrom": 2.133, "share_of_its_oxygens_on_Si": 0.12, "share_of_its_oxygens_on_Hf": 0.79}, "Ti": {"effective_coordination_number": 4.33, "oxygen_bond_angstrom": 1.872, "share_of_its_oxygens_on_Si": 0.22, "share_of_its_oxygens_on_Hf": 0.56}}, "Si_O_Si_bridges": 46, "oxygens_on_one_Si": 4, "O_O_bonds": 0}, "structure_from_the_learned_potentials": {"cell_angstrom": [10.5, 10.5, 29.0], "elements": "O Si O O Si O O O Si O O O Si Si O O Si O O Si Si Si O O O O O O O Si Si O O Si O Si Si O Si O O O O O O O Si O O Si O Si O Si O Si O O O Si O O O Si O O Si Si O O O O O O Hf O O Hf O Hf O Hf O O Hf O O O O O O Hf O O Hf Hf O O Hf O Hf O O O O O O Hf Hf Hf O Hf O Hf Hf O Hf O O O O Hf O O O Hf Hf O O Hf O O O Hf O O Hf O O O Hf O O O In Ti O O Ti In O O O O In O O In O In O In O O O", "tags": "111010011110011110000000011011011100110100001000111110100110100100001011222122221211212122112121111122112111112221121122112212211222121112221221111111111111111111111", "positions_angstrom": [[9.457, 9.584, 10.495], [0.082, 10.44, 11.235], [5.98, 6.188, 9.162], [5.727, 4.44, 7.377], [4.203, 8.181, 11.701], [9.86, 3.636, 5.977], [4.069, 10.345, 7.716], [7.676, 7.848, 10.597], [1.007, 1.815, 13.128], [6.917, 3.908, 9.785], [2.956, 7.366, 12.352], [3.89, 1.062, 5.373], [5.192, 7.603, 6.161], [6.246, 1.038, 11.168], [0.986, 4.585, 9.918], [3.24, 5.73, 9.165], [1.63, 5.949, 9.289], [2.062, 2.992, 5.726], [9.553, 6.292, 6.135], [6.739, 4.906, 8.534], [4.602, 10.347, 6.17], [10.162, 10.208, 6.603], [0.714, 2.523, 7.913], [4.682, 3.587, 5.289], [3.867, 2.398, 7.632], [8.088, 8.35, 13.254], [2.515, 1.246, 12.567], [0.279, 1.008, 5.806], [8.937, 2.382, 9.105], [8.522, 8.666, 9.474], [3.622, 2.554, 6.012], [1.287, 7.147, 10.342], [5.447, 1.58, 12.471], [7.097, 8.522, 11.992], [6.201, 0.14, 6.338], [4.479, 6.776, 9.005], [1.376, 7.084, 11.976], [0.383, 1.31, 10.383], [4.22, 1.172, 8.658], [3.092, 1.031, 9.863], [7.399, 4.626, 5.401], [4.439, 8.884, 5.463], [8.222, 4.952, 7.848], [5.248, 6.187, 5.367], [5.57, 1.211, 9.647], [1.017, 6.368, 7.843], [5.783, 4.693, 5.784], [9.318, 7.638, 8.471], [5.15, 2.916, 18.038], [0.307, 4.363, 11.391], [1.548, 9.75, 11.129], [2.82, 0.247, 11.247], [10.448, 0.603, 12.742], [8.778, 4.847, 6.302], [5.636, 7.856, 12.381], [7.301, 9.563, 6.841], [8.658, 9.953, 6.062], [0.806, 3.106, 12.233], [10.436, 8.836, 15.407], [10.303, 7.266, 7.227], [7.616, 1.965, 11.318], [10.142, 0.188, 8.157], [4.367, 7.405, 7.532], [8.21, 3.125, 10.348], [7.586, 9.566, 8.443], [0.325, 8.695, 6.573], [10.347, 1.604, 8.924], [0.586, 2.57, 6.298], [9.213, 4.135, 11.131], [6.732, 8.081, 6.438], [6.794, 10.049, 11.489], [4.287, 7.922, 10.11], [8.728, 9.49, 21.696], [5.228, 6.767, 21.896], [1.729, 8.241, 23.282], [6.957, 8.061, 19.879], [3.47, 1.845, 23.705], [10.475, 0.404, 22.175], [5.222, 4.237, 21.699], [10.475, 5.653, 22.182], [6.608, 4.976, 16.407], [5.23, 8.24, 23.286], [3.353, 5.362, 20.027], [5.294, 3.177, 14.447], [6.976, 0.403, 22.183], [3.578, 8.114, 19.33], [6.974, 1.842, 23.71], [5.999, 0.131, 14.728], [10.478, 9.536, 23.649], [1.726, 6.766, 21.894], [1.455, 7.905, 17.905], [8.75, 3.995, 19.556], [1.725, 1.517, 21.89], [8.802, 5.391, 17.978], [8.722, 2.989, 23.286], [1.764, 9.25, 19.548], [3.472, 0.119, 19.974], [1.533, 5.363, 18.002], [7.057, 1.536, 18.188], [6.706, 2.172, 16.279], [1.723, 2.988, 23.283], [6.982, 9.536, 23.659], [10.463, 2.918, 19.871], [8.826, 2.818, 17.765], [3.478, 7.097, 23.705], [8.484, 3.051, 14.438], [3.398, 2.854, 19.744], [5.152, 4.193, 19.63], [6.876, 1.964, 14.281], [3.288, 6.541, 17.919], [10.475, 1.842, 23.706], [3.476, 5.653, 22.18], [8.727, 6.767, 21.895], [3.489, 1.453, 18.262], [1.685, 4.019, 19.595], [8.725, 1.52, 21.893], [10.404, 6.726, 18.491], [7.026, 2.88, 19.694], [3.48, 9.539, 23.657], [10.48, 7.094, 23.71], [8.671, 0.227, 18.082], [8.713, 9.302, 19.571], [5.234, 9.487, 21.7], [5.226, 1.516, 21.896], [7.039, 5.384, 20.0], [8.729, 8.24, 23.283], [6.975, 5.652, 22.184], [8.764, 7.886, 18.066], [10.493, 8.117, 19.938], [3.475, 0.403, 22.18], [6.966, 4.285, 23.66], [1.732, 9.488, 21.696], [1.851, 0.023, 17.865], [5.222, 2.991, 23.285], [6.933, 0.138, 19.967], [0.052, 0.085, 19.997], [5.312, 9.28, 19.481], [8.717, 4.239, 21.702], [6.98, 7.093, 23.711], [1.723, 4.238, 21.7], [7.036, 6.698, 18.331], [10.468, 4.285, 23.656], [3.471, 4.288, 23.657], [9.433, 6.167, 15.061], [1.833, 9.09, 16.106], [9.629, 7.759, 14.234], [4.005, 9.806, 11.794], [0.837, 5.576, 12.322], [5.3, 3.718, 16.248], [2.178, 3.386, 15.996], [5.956, 8.293, 17.618], [5.148, 5.789, 18.355], [3.32, 9.916, 14.956], [5.187, 0.235, 17.939], [5.059, 9.295, 16.048], [0.378, 7.976, 12.851], [3.683, 1.934, 16.169], [4.09, 1.133, 14.158], [1.629, 2.648, 17.869], [10.43, 1.416, 18.337], [3.546, 7.763, 16.387], [8.578, 4.42, 15.959], [3.648, 4.752, 16.394], [1.185, 2.177, 14.674], [10.435, 5.425, 20.062]]}, "structure_after_r2SCAN": {"cell_angstrom": [10.5, 10.5, 29.0], "elements": "O Si O O Si O O O Si O O O Si Si O O Si O O Si Si Si O O O O O O O Si Si O O Si O Si Si O Si O O O O O O O Si O O Si O Si O Si O Si O O O Si O O O Si O O Si Si O O O O O O Hf O O Hf O Hf O Hf O O Hf O O O O O O Hf O O Hf Hf O O Hf O Hf O O O O O O Hf Hf Hf O Hf O Hf Hf O Hf O O O O Hf O O O Hf Hf O O Hf O O O Hf O O Hf O O O Hf O O O In Ti O O Ti In O O O O In O O In O In O In O O O", "tags": "111010011110011110000000011011011100110100001000111110100110100100001011222122221211212122112121111122112111112221121122112212211222121112221221111111111111111111111", "positions_angstrom": [[9.436, 9.579, 10.467], [0.072, 10.412, 11.208], [5.986, 6.192, 9.156], [5.727, 4.44, 7.377], [4.163, 8.227, 11.686], [9.86, 3.636, 5.977], [4.069, 10.345, 7.716], [7.646, 7.853, 10.586], [0.896, 1.856, 13.053], [6.891, 3.889, 9.768], [2.919, 7.413, 12.346], [3.89, 1.062, 5.373], [5.192, 7.603, 6.161], [6.22, 1.058, 10.992], [0.974, 4.608, 9.886], [3.256, 5.712, 9.15], [1.651, 5.948, 9.266], [2.062, 2.992, 5.726], [9.553, 6.292, 6.135], [6.739, 4.906, 8.534], [4.602, 10.347, 6.17], [10.162, 10.208, 6.603], [0.714, 2.523, 7.913], [4.682, 3.587, 5.289], [3.867, 2.398, 7.632], [8.022, 8.465, 13.212], [2.402, 1.31, 12.461], [0.279, 1.008, 5.806], [8.932, 2.372, 9.121], [8.508, 8.657, 9.465], [3.622, 2.554, 6.012], [1.32, 7.169, 10.284], [5.265, 1.712, 12.084], [7.045, 8.582, 11.942], [6.201, 0.14, 6.338], [4.479, 6.776, 9.005], [1.36, 7.126, 11.91], [0.394, 1.288, 10.364], [4.22, 1.172, 8.658], [3.116, 1.077, 9.848], [7.399, 4.626, 5.401], [4.439, 8.884, 5.463], [8.222, 4.952, 7.848], [5.248, 6.187, 5.367], [5.653, 1.209, 9.457], [1.017, 6.368, 7.843], [5.783, 4.693, 5.784], [9.318, 7.638, 8.471], [5.149, 3.078, 17.475], [0.266, 4.421, 11.344], [1.542, 9.748, 11.06], [2.778, 0.284, 11.208], [10.385, 0.598, 12.691], [8.778, 4.847, 6.302], [5.594, 7.934, 12.385], [7.301, 9.563, 6.841], [8.658, 9.953, 6.062], [0.724, 3.133, 12.129], [10.456, 9.016, 15.161], [10.303, 7.266, 7.227], [7.599, 1.987, 11.322], [10.142, 0.188, 8.157], [4.367, 7.405, 7.532], [8.205, 3.154, 10.336], [7.586, 9.566, 8.443], [0.325, 8.695, 6.573], [10.347, 1.604, 8.924], [0.586, 2.57, 6.298], [9.17, 4.234, 11.055], [6.732, 8.081, 6.438], [6.752, 10.085, 11.363], [4.281, 7.914, 10.109], [8.714, 9.634, 21.092], [5.214, 6.911, 21.291], [1.715, 8.386, 22.677], [6.959, 8.191, 19.299], [3.456, 1.99, 23.101], [10.461, 0.549, 21.571], [5.208, 4.382, 21.095], [10.461, 5.798, 21.578], [6.662, 5.211, 15.885], [5.217, 8.385, 22.682], [3.284, 5.514, 19.377], [5.397, 3.452, 13.924], [6.962, 0.547, 21.578], [3.607, 8.262, 18.734], [6.96, 1.987, 23.106], [6.073, 0.328, 14.256], [10.464, 9.681, 23.044], [1.712, 6.911, 21.289], [1.524, 7.932, 17.357], [8.746, 4.108, 19.008], [1.711, 1.662, 21.285], [8.778, 5.493, 17.463], [8.708, 3.134, 22.682], [1.781, 9.346, 18.975], [3.474, 0.262, 19.395], [1.488, 5.347, 17.259], [7.033, 1.655, 17.626], [6.74, 2.413, 15.745], [1.709, 3.133, 22.678], [6.968, 9.681, 23.054], [10.435, 3.028, 19.315], [8.862, 2.94, 17.188], [3.464, 7.241, 23.101], [8.552, 3.232, 13.897], [3.424, 2.999, 19.215], [5.146, 4.344, 19.046], [6.924, 2.171, 13.77], [3.289, 6.626, 17.308], [10.461, 1.986, 23.102], [3.462, 5.798, 21.576], [8.713, 6.912, 21.29], [3.503, 1.603, 17.735], [1.66, 4.117, 19.032], [8.711, 1.664, 21.289], [10.383, 6.838, 17.838], [7.026, 3.008, 19.104], [3.466, 9.684, 23.052], [10.466, 7.239, 23.105], [8.639, 0.348, 17.487], [8.704, 9.412, 18.964], [5.22, 9.632, 21.096], [5.212, 1.66, 21.292], [7.028, 5.514, 19.421], [8.715, 8.385, 22.679], [6.962, 5.797, 21.579], [8.75, 7.999, 17.453], [10.477, 8.244, 19.284], [3.462, 0.548, 21.575], [6.952, 4.43, 23.056], [1.718, 9.632, 21.091], [1.894, 0.11, 17.309], [5.208, 3.135, 22.68], [6.921, 0.281, 19.372], [0.044, 0.211, 19.395], [5.322, 9.405, 18.893], [8.703, 4.384, 21.098], [6.966, 7.237, 23.106], [1.709, 4.382, 21.095], [7.036, 6.802, 17.741], [10.454, 4.429, 23.052], [3.457, 4.432, 23.053], [9.613, 6.296, 14.912], [1.924, 9.226, 15.628], [9.611, 7.893, 14.096], [3.974, 9.844, 11.722], [0.82, 5.624, 12.277], [5.333, 3.962, 15.707], [2.079, 3.716, 15.647], [6.006, 8.44, 17.043], [5.149, 5.949, 17.804], [3.384, 10.097, 14.524], [5.197, 0.391, 17.348], [5.14, 9.376, 15.458], [0.31, 8.062, 12.664], [3.654, 2.27, 15.654], [4.134, 1.365, 13.855], [1.659, 2.699, 17.425], [10.422, 1.515, 17.733], [3.598, 7.858, 15.792], [8.613, 4.461, 15.526], [3.695, 4.988, 15.839], [1.002, 2.296, 14.577], [10.48, 5.566, 19.437]]}, "run_times": ["melt and quench of 2 cells with the learned potential PET-MAD, 64 runs (165 atoms): 2,012 to 5,506 s each on 4 vCPUs (AMD EPYC, Intel Xeon).", "r²SCAN relaxation, 127 runs (165 atoms): 102 to 1,129 s each on 16 vCPUs (AMD EPYC, Intel Xeon).", "HSE06 single point, 4 runs (165 atoms): 474 to 1,427 s each on 16 vCPUs (AMD EPYC, Intel Xeon)."]}